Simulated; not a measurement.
{"formula": "Ag2CuBr3", "space_group": "P3m1", "property": "refractive index and optical absorption", "method": {"name": "r²SCAN+rVV10 by independent particles, moved to HSE06's gap, without excitons, local fields, phonons or spin–orbit coupling", "program": "dft", "known_error": "In our tests on 54 crystals with direct gaps over 1.2 eV, it missed the refractive index measured below the gap by 3% on average, while Abbe numbers were about a quarter too high, and absorption near the edge was often only half the measured."}, "notes": ["The onsets share the error of HSE06's gap. In our tests on 80 compounds of Cu or Ag, HSE06 missed the measured gap by 0.35 eV on average, and was usually too narrow.", "The remaining notes are on the crystal's structure and ground state.", "r²SCAN binds monovalent Cu in halides too weakly against divalent Cu and the metal, by 0.3 to 0.5 eV for each Cu atom in our tests against measurement. So it makes the real CuCl, CuBr and CuI unstable, and halides with less Cu too stable.", "r²SCAN+rVV10 puts Cu's and Ag's filled d levels too high, so such a compound's gap is typically 1 to 2 eV too narrow, and can close."], "caution": "Some of these results are doubtful; see the notes after them.", "values": {"refractive_index_at_long_wavelengths": 2.06, "electronic_permittivity": 4.24, "refractive_index_at_589_nm": 2.25, "refractive_index_at_589_nm_by_polarisation": {"across c": 2.18, "along c": 2.38}, "birefringence_at_long_wavelengths": 0.11, "birefringence_at_589_nm": 0.2, "abbe_number": null, "onset_of_direct_absorption_at_1_per_μm_eV": 1.99, "onset_above_band_gap_eV": 0.03, "onset_of_direct_absorption_at_10_per_μm_eV": 3.94, "direct_absorption_at_589_nm_per_μm": 2.1, "efficiency_of_an_ideal_solar_cell_0.5_μm_thick_by_direct_absorption_percent": 22.1}, "structure": {"cell": {"a": 4.088, "c": 10.981}, "sites": [["Ag", "1a", 0, 0, 0], ["Ag", "1b", "1/3", "2/3", 0.3565], ["Cu", "1c", "2/3", "1/3", 0.6616], ["Br", "1a", 0, 0, 0.2378], ["Br", "1b", "1/3", "2/3", 0.5948], ["Br", "1c", "2/3", "1/3", 0.8814]], "relaxed_in": "r²SCAN+rVV10", "starting_structure": "a calculated one from the Alexandria database"}, "ground_state": {"method": "r²SCAN+rVV10", "program": "dft", "energy_above_hull_meV_per_atom": 79, "magnetic_order": "none"}, "notes_on_the_results": {"notes": ["Every transition is moved up by 1.31 eV, which makes the least direct gap 1.96 eV, as in HSE06. That is also its band gap.", "The transition across r²SCAN+rVV10's least direct gap, at Γ, is weak: its Kane energy 2|p|²/m is 0.81 eV, as a mean over polarisations (1.2 across c and 0.00 along c). That is summed over the 2 transitions within about 0.03 eV of the lowest. No transition at that point up to 3.0 eV higher has a mean Kane energy of 1 eV.", "Some polarisation reaches 1 per μm at 1.98 eV, and at 2.16 eV all of them do, a spread of 0.19 eV. By axis, it is first reached at 1.98 eV across c and 2.16 eV along c.", "Light of 589 nm lies above the direct gap, so the index there is the real part of a complex one, which we haven't tested and which can change fast with the wavelength. The mean index doesn't rise from 656 nm to 486, where it is 2.20 and 2.17, so it has no Abbe number.", "Sunlight (AM1.5G) offers 15.4 mA/cm² above the band gap of 1.96 eV, of which a film 500 nm thick on a mirror, with no reflection at its front, absorbs 14.4. With only the radiative loss of a perfect absorber with that gap, a film's efficiency would be 22.1%. That is as uncertain as the absorption near the edge.", "The shift exceeds the gap that it corrects, so the strength of the absorption near the edge is uncertain."]}, "run_times": {"this_property": ["HSE06 single point with band energies (6 atoms, 144 k-points, bands at 1 k-point): 45 s on 16 vCPUs (AMD EPYC).", "r²SCAN+rVV10 single point with independent-particle optics (6 atoms, 243 k-points, 69 bands, k·p interpolation between the k-points): 51 s on 4 vCPUs (Intel Xeon).", "r²SCAN+rVV10 single point with independent-particle optics (6 atoms, 243 k-points, 1 k-point for the optics, 10 empty bands): 35 s on 4 vCPUs (Intel Xeon).", "Together these used 18 vCPU-minutes."]}}